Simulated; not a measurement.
{"formula": "TaCoNi4", "space_group": "P6/mmm", "property": "magnetic ordering temperature, exchange couplings and magnons", "method": {"name": "r²SCAN linear response, with a classical Monte Carlo", "program": "The DFT code and UppASD 6.0.2"}, "notes": ["The spins are turned slightly, with all the electrons free to relax, and the energy is mapped on E = −Σ J e·e over pairs of unit vectors, so a positive J favours parallel spins.", "The Curie–Weiss temperature is much rougher than an ordering temperature, and can have the wrong sign where couplings compete.", "A coupling's neighbours are the number of such pairs that an atom of its first site has, on average.", "The values leave out spin–orbit coupling.", "The remaining notes are on the crystal's structure and ground state.", "r²SCAN puts the magnetic metals Cr, Fe and Co too low in energy beside many of their compounds, so one that has been made can seem unstable, most of all where that element is among its competing phases.", "r²SCAN can give a metal moments that are too large, or that the real one lacks, and can choose the wrong order."], "caution": "The crystal's structure or ground state is in some doubt; see the notes after the results.", "values": {"curie_temperature_K": 182, "mean_field_temperature_K": 241, "curie_weiss_temperature_K": 241, "model_keeps_the_order": true, "magnon_bandwidth_meV": 169, "spin_wave_stiffness_meV_Å2": 305, "exchange_stiffness_pJ_per_m": 2.2, "mean_spins_with_what_they_induce_μB": {"Co": 1.26}, "chief_couplings": [{"pair": "Co–Co", "distance_Å": 4.01, "neighbours": 6, "J_meV": 8.7}, {"pair": "Co–Co", "distance_Å": 4.97, "neighbours": 2, "J_meV": 2.4}, {"pair": "Co–Co", "distance_Å": 6.38, "neighbours": 12, "J_meV": -0.38}, {"pair": "Co–Co", "distance_Å": 6.94, "neighbours": 6, "J_meV": -0.44}, {"pair": "Co–Co", "distance_Å": 8.02, "neighbours": 6, "J_meV": 0.5}, {"pair": "Co–Co", "distance_Å": 8.53, "neighbours": 12, "J_meV": 0.32}, {"pair": "Co–Co", "distance_Å": 10.6, "neighbours": 12, "J_meV": 0.44}]}, "structure": {"cell": {"a": 4.008, "c": 4.965}, "sites": [["Ta", "1a", 0, 0, 0], ["Co", "1b", 0, 0, 0.5], ["Ni", "4h", "1/3", "2/3", 0.263]], "relaxed_in": "r²SCAN", "starting_structure": "a calculated one from the Alexandria database"}, "ground_state": {"method": "r²SCAN", "program": "dft", "energy_above_hull_meV_per_atom": 139, "magnetic_order": "ferromagnetic", "kind_of_order_is_decided_in_this_method": false}, "notes_on_the_results": {"notes": ["In this calculation it is a metal. The moment on Ta (0.25 μB) counts as induced, and not as a spin. Induced moments are by Hirshfeld's partitioning.", "All of one atom's couplings add up to: Co +62.3 meV. The model fades them out between 12 and 24 Å, and each sum is of the faded ones, though the chief couplings are given whole.", "In the model this order is stable against every small turn, so no spiral, canting or other order lies lower.", "The magnons are from linear spin-wave theory without anisotropy. Their stiffness is the geometric mean of three principal values that run from 76 to 610 meV Å². The higher magnons would be broadened by the electrons' spin flips.", "The response is on a k-mesh of 1,440 points, with a smearing of 0.1 eV.", "A metal's distant couplings converge slowly. In our test on 142 metals of up to 16 atoms, by the force theorem, a k-mesh 1.5 times as fine, with the couplings faded out by 36 Å, changed the mean-field temperature by a median 1%. It changed those stiffnesses and magnon speeds that we would give as values by a median 3%, and one in ten by over 14%, and it reversed the order's stability against small turns in 9 of the metals.", "The remaining notes are on the crystal's structure and ground state.", "The magnetic order is undecided, since the lowest states are too close to rank with confidence."]}, "run_times": {"this_property": ["r²SCAN single point (6 atoms, 294 k-points, spin-polarised, light settings): 8 s on 4 vCPUs (Intel Xeon).", "r²SCAN single point with exchange couplings (6 atoms, 1,440 k-points, spin-polarised): 10 min on 4 vCPUs (Intel Xeon).", "UppASD, classical Heisenberg Monte Carlo temperature scan with the model's ground state and spin waves (1 spin and 412 couplings per cell, supercells of some thousands of spins): 5.0 min on 2 vCPUs (AMD EPYC).", "Together these used 50 vCPU-minutes."]}}